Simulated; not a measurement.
{"formula": "BaLa2BeO5", "space_group": "P2_1/c", "property": "effective masses", "method": {"name": "r²SCAN without spin–orbit coupling or phonons, as the bare bands' conductivity masses, averaged over each edge's carriers at 300 K", "program": "The DFT code and BoltzTraP2 26.3.1"}, "notes": ["A carrier's mass is the harmonic mean over directions.", "The distance to the next band is the least at one k-point, among the states within 0.1 eV of the edge.", "The remaining notes are on the crystal's structure and ground state.", "The gap in r²SCAN is typically 20 to 30% too narrow, by our tests."], "caution": "Some of these results are doubtful; see the notes after them.", "values": {"electron_mass_mₑ": 3.1, "electron_masses_by_direction_mₑ": {"at 12° from the normal to the bc plane": 2.2, "along b": 3.7, "at 12° from c": 4.0}, "electron_density_of_states_mass_mₑ": 3.1, "effective_density_of_conduction_states_at_300_K_per_cm3": 1.4e+20, "conduction_bottom_at": "Γ", "distance_to_the_next_conduction_band_eV": 0.0, "hole_mass_mₑ": 2.5, "hole_masses_by_direction_mₑ": {"along b": 1.5, "at 7° from the normal to the ab plane": 2.9, "at 7° from a": 4.5}, "hole_density_of_states_mass_mₑ": 2.6, "effective_density_of_valence_states_at_300_K_per_cm3": 1e+20, "valence_top_at": "Γ", "distance_to_the_next_valence_band_eV": 0.05}, "structure": {"cell": {"a": 7.508, "b": 6.819, "c": 9.905, "beta": 90.69}, "sites": [["Ba", "4e", 0.0196, 0.0825, 0.3276], ["La", "4e", 0.2539, 0.5915, 0.4774], ["La", "4e", 0.4764, 0.083, 0.3246], ["Be", "4e", 0.259, 0.1922, 0.5969], ["O", "4e", 0.0702, 0.1938, 0.0629], ["O", "4e", 0.2747, 0.5159, 0.011], ["O", "4e", 0.275, 0.1315, 0.766], ["O", "4e", 0.2819, 0.6656, 0.7166], ["O", "4e", 0.4388, 0.1825, 0.0645]], "relaxed_in": "r²SCAN", "starting_structure": "a measured one from the Crystallography Open Database"}, "ground_state": {"method": "r²SCAN", "program": "dft", "energy_above_hull_meV_per_atom": 0, "magnetic_order": "none"}, "notes_on_the_results": {"on_the_method": {"known_error": "We have no test on bands as narrow as its electrons', whose masses depend strongly on the functional, and whose real carriers often hop as small polarons, while in our tests the holes' masses of nine semiconductors were 13% off HSE06's."}}, "run_times": {"this_property": ["r²SCAN single point with band energies, 6 runs (36 atoms, 24 k-points): from 11 s (bands at 5 k-points) to 83 s (bands at 217 k-points) on 16 vCPUs (AMD EPYC), summing to 5.8 min.", "BoltzTraP2, band interpolation and Boltzmann transport (36 atoms, 14 bands, 484 irreducible k-points): 21 s on 4 vCPUs (AMD EPYC).", "Together these used 95 vCPU-minutes."]}}